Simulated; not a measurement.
{"formula": "TaCoGe", "space_group": "Pnma", "property": "Seebeck coefficient against doping and temperature", "of": {"carriers": "electrons"}, "method": {"name": "Boltzmann equation at a constant relaxation time, on r²SCAN's bands with spin–orbit coupling", "program": "The DFT code and BoltzTraP2 26.3.1", "known_error": "In our tests on six undoped semimetals at 300 K, it had the wrong sign in four, and missed the measured coefficients by 9 to 177 μV/K. In later tests with the DFT code on ScAs and WSi₂, whose bands overlap by over 1 eV, it had the right signs, and missed their small coefficients by up to 7 μV/K. Our only test on a doped crystal whose bands overlap by over 0.1 eV in r²SCAN was Cu₃SbSe₄, which is really a semiconductor, and there it missed measured coefficients by up to 340 μV/K."}, "notes": ["BoltzTraP2 interpolated the bands from 538 k-points that symmetry leaves distinct, and misses further points near the edges by about 3 meV.", "Each mass is that of one parabolic band with as many electrons and the same conductivity or Seebeck coefficient. Those are of the electrons alone, and count the undoped crystal's own among them.", "The values without an axis are for grains of all orientations side by side.", "While one sign of carrier conducts, the coefficient depends on how the relaxation time changes with energy, and not on its length. The second set of values has scattering in proportion to the density of states, which in doped crystals missed measurements by more, nearly always falling short, and sometimes had the wrong sign. Among undoped semimetals it had the measured sign in CoSi, NbP, NbAs, TaAs and ScAs, but on r²SCAN's bands not in Fe₂VAl.", "Doping only moves the Fermi level in the static crystal's bands, which is crude at 10²¹ per cm³. Phonon drag and polarons are left out, and whether the crystal can be so doped or so heated isn't calculated.", "The remaining notes are on the crystal's structure and ground state.", "A real form can lie above another if it is made at high pressure or temperature. DFT can also misrank two forms, as r²SCAN puts rutile above anatase, and hcp Co above bcc.", "r²SCAN puts the magnetic metals Cr, Fe and Co too low in energy beside many of their compounds, so one that has been made can seem unstable, most of all where that element is among its competing phases."], "caution": "Some of these results are doubtful; see the notes after them.", "values": {"net_doping_per_cm3": [1e+18, 1e+19, 1e+20, 1e+21], "seebeck_coefficient_microvolt_per_K": {"300 K": [5, 5, 1, -31], "600 K": [-9, -9, -12, -37], "900 K": [-13, -13, -15, -33]}, "seebeck_coefficient_with_scattering_by_density_of_states_microvolt_per_K": {"300 K": [-47, -47, -48, -25], "600 K": [-46, -46, -45, -25], "900 K": [-33, -33, -32, -21]}, "seebeck_coefficient_by_axis_microvolt_per_K": {"a": {"300 K": [37, 37, 35, -19], "600 K": [18, 17, 14, -27], "900 K": [-2, -3, -5, -31]}, "b": {"300 K": [-5, -5, -8, -31], "600 K": [-19, -19, -21, -35], "900 K": [-18, -19, -20, -31]}, "c": {"300 K": [-3, -4, -9, -38], "600 K": [-12, -12, -16, -46], "900 K": [-12, -12, -15, -38]}}, "conductivity_over_relaxation_time_1e18_per_ohm_m_s": {"300 K": [28, 28, 28, 34], "600 K": [34, 34, 34, 38], "900 K": [40, 40, 40, 42]}, "conductivity_over_relaxation_time_by_axis_1e18_per_ohm_m_s": {"a": {"300 K": [19, 19, 19, 17], "600 K": [22, 22, 22, 22], "900 K": [26, 26, 26, 27]}, "b": {"300 K": [45, 45, 45, 57], "600 K": [53, 53, 53, 60], "900 K": [60, 60, 60, 64]}, "c": {"300 K": [21, 21, 21, 28], "600 K": [27, 27, 27, 32], "900 K": [34, 34, 34, 36]}}, "undoped_seebeck_coefficient_microvolt_per_K": {"300 K": 5, "600 K": -9, "900 K": -13}, "undoped_seebeck_coefficient_with_scattering_by_density_of_states_microvolt_per_K": {"300 K": -47, "600 K": -46, "900 K": -33}, "undoped_seebeck_coefficient_by_axis_microvolt_per_K": {"a": {"300 K": 37, "600 K": 18, "900 K": -2}, "b": {"300 K": -5, "600 K": -19, "900 K": -18}, "c": {"300 K": -3, "600 K": -12, "900 K": -12}}, "undoped_conductivity_over_relaxation_time_1e18_per_ohm_m_s": {"300 K": 28, "600 K": 34, "900 K": 40}, "undoped_conductivity_over_relaxation_time_by_axis_1e18_per_ohm_m_s": {"a": {"300 K": 19, "600 K": 22, "900 K": 26}, "b": {"300 K": 45, "600 K": 53, "900 K": 60}, "c": {"300 K": 21, "600 K": 27, "900 K": 34}}, "undoped_carriers_of_each_sign_per_cm3": {"300 K": 4.7e+20, "600 K": 7.3e+20, "900 K": 1.2e+21}, "fermi_level_above_the_conduction_band_bottom_eV": {"300 K": [0.15, 0.15, 0.15, 0.22], "600 K": [0.16, 0.16, 0.17, 0.22], "900 K": [0.17, 0.17, 0.18, 0.22]}, "conductivity_mass_in_electron_masses": {"300 K": [0.72, 0.72, 0.73, 0.9], "600 K": [0.92, 0.92, 0.93, 1.1], "900 K": [1.3, 1.3, 1.3, 1.4]}, "seebeck_mass_in_electron_masses": {"300 K": [1.4, 1.4, 1.4, 1.5], "600 K": [1.5, 1.5, 1.5, 1.6], "900 K": [1.7, 1.7, 1.7, 1.8]}, "highest_power_factor_over_relaxation_time_1e10_W_per_m_K2_s": {"300 K": 3.2, "600 K": 5.1, "900 K": 4.6}, "doping_at_that_power_factor_per_cm3": {"300 K": 1e+21, "600 K": 1e+21, "900 K": 1e+21}, "seebeck_coefficient_at_that_power_factor_microvolt_per_K": {"300 K": -31, "600 K": -37, "900 K": -33}, "overlap_of_these_bands_eV": 0.22}, "structure": {"cell": {"a": 6.278, "b": 3.718, "c": 7.081}, "sites": [["Ta", "4c", 0.0205, 0.25, 0.1832], ["Co", "4c", 0.1394, 0.25, 0.5634], ["Ge", "4c", 0.2695, 0.25, 0.8819]], "relaxed_in": "r²SCAN", "starting_structure": "a calculated one from the Materials Project"}, "ground_state": {"method": "r²SCAN", "program": "dft", "energy_above_hull_meV_per_atom": 111, "magnetic_order": "none"}, "notes_on_the_results": {"notes": ["The undoped crystal's own electrons and holes change the coefficient by 10 μV/K or more up to 10²¹ per cm³ at 300 K, up to 10²¹ at 600 K and up to 10²¹ at 900 K, and the second set's often at heavier doping and lower temperature too. Those values, of which some even have their sign reversed, hang on the overlap, and on giving electrons and holes the same relaxation time. HSE06 gives these bands no gap.", "The bands have an overlap of 0.22 eV, against an overlap of 0.25 eV without spin–orbit coupling. A narrow gap or an overlap can change much with the method, and these results with it.", "Within 0.3 eV of their bottom, the conduction bands have minima at a point near k = (0.35, 0, 0.45) (4 valleys). Here k is in the reciprocal axes of the conventional cell. Valleys with a barrier of under 15 meV between them count as one.", "If the real crystal has a gap, even HSE06 may leave it too narrow or closed, since the structure was relaxed without one, which can move the bonds that set it.", "The undoped values hang on the overlap, and the coefficient above all on the assumption that electrons and holes have the same relaxation time. At 300 K the two sets disagree even in its sign, so the bands alone don't settle it.", "The highest power factor is sought among the dopings of 10¹⁷ to 10²¹ per cm³ that give the coefficient the carriers' own sign, and leave the Fermi level within 0.5 eV of the overlap. At 300, 600 and 900 K it is still rising at one of those limits. At 300, 600 and 900 K its coefficient is under 100 μV/K in size, so the carriers' own conduction of heat would leave a poor thermoelectric.", "The remaining notes are on the crystal's structure and ground state.", "The crystal lies 111 meV per atom above another structure of this formula, one from Alexandria in space group F-43m."]}, "run_times": {"this_property": ["r²SCAN+SOC single point with band energies, 6 runs (12 atoms, 320 k-points): from 31 s (bands at 52 k-points) to 62 s (bands at 129 k-points) on 16 vCPUs (AMD EPYC), summing to 4.5 min.", "BoltzTraP2, band interpolation and Boltzmann transport (12 atoms, 15 bands, 538 irreducible k-points): 19 s on 4 vCPUs (Intel Xeon).", "BoltzTraP2, band interpolation and search for valleys (12 atoms, 15 bands, 538 irreducible k-points): 14 s on 4 vCPUs (Intel Xeon).", "Together these used 75 vCPU-minutes."]}}